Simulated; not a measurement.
{"step": "CH3C(C)NCCH2* → CH3CC* + CH2CN*", "face": "η₂-CuAl(001)", "about": "Part of a network of reactions for the thermal atomic layer deposition of CuAl on itself. The slab was cut from the crystal at rev-vdW-DF2's lattice (a = 12.064, b = 4.085, c = 6.914 Å), and is 11.3 Å thick, with its lowest 70% of atoms held and Al and Cu outermost. That cell is monoclinic, with β = 124.9°. In rev-vdW-DF2 it had the lowest surface energy of 43 endings of 6 low-index faces that aren't polar, each in its smallest cell, at chemical potentials midway between those of the film's equilibria with its two neighbouring solids. In rev-vdW-DF2's tests of this slab with Cl, CO and an adatom, a finer k-mesh than the energies' moved an energy of adsorption by up to 0.02 eV (1.6%), a wider cell (where the site was the same) by 0.01 eV (1.1%), and more held layers by 0.05 eV (3.6%), where the percentages are of those energies' mean size. The film is taken to be this form of the crystal, though it may grow in another, or be amorphous.", "method": "Plane-wave PAW DFT in our DFT code. rev-vdW-DF2 made the structures and vibrations, from starts that learned potentials proposed, and r²SCAN+rVV10, optB88-vdW and RPBE are single points on those structures. optB88-vdW is close kin to rev-vdW-DF2, so their agreement shows little, and RPBE has no dispersion, so it binds large fragments too weakly. A star marks what is adsorbed. Each fragment is alone in its cell on a clean face, where a film that grows is crowded and rough. Energies are electronic, with no zero-point energy unless they say so. The slab is Al60Cu55, with its lowest 80 atoms held, in a cell of 1.23 nm² by 30 Å, with a dipole correction. Its k-mesh is 2×2 shifted for structures and 3×3 shifted for energies, which are extrapolated from a Gaussian smearing of 0.2 eV. Each energy had a search for lower electronic states. rev-vdW-DF2's also tested for a magnet, and the other methods have spin only where it found one. Wavenumbers are with the slab held still, so by the reduced mass the stretch of a bond to one of its atoms is too low, by up to about half where that atom is much the lighter. Reactants and products are each at their lowest found, and apart, from runs that aren't among those timed here. Atoms count as bonded within 1.22 times the sum of their covalent radii plus 0.1 Å, and hollows of different stacking aren't told apart.", "search": "The learned potential PET-MAD began 18 scans and 40 guesses with the bonds half made, and refined the lowest, which it also tried at 24 other places. Another learned potential climbed from 32 copies of the lowest tops. DFT tried 3 of the lowest paths, and a lower one may exist. Moves between sites and conformers are taken to be faster than the step. One calculator jumped between all these structures, which is the likely cause of any warning on its trajectory's energy.", "known_errors": ["Against 15 barriers of small molecules on Ru, Rh, Ir and NiAl, derived from measurements (three are those of functionals that match molecular beams, one of them RPBE), the mean absolute error was 0.41 eV (46% of the mean size) in rev-vdW-DF2, 0.50 (55%) in r²SCAN+rVV10, 0.35 (39%) in optB88-vdW and 0.16 (18%) in RPBE. On average rev-vdW-DF2 put the 7 from the gas 0.56 eV (77%) too low, the 5 splittings on the surface 0.29 eV (31%) too low and the 3 recombinations 0.28 eV (22%) too high. In rev-vdW-DF2, 29 differences between them of over 0.2 eV (0.87 on average) were 58% off, and 86% had the right sign. So rev-vdW-DF2 missed our pass mark (0.2 eV and 25%, with differences under 50% off and 85% right in sign). RPBE met it. Trends between faces are barely tested. No measured case had a halogen, a precursor or a large ligand, or was on Mo or a silicide.", "A random 162 steps were searched again on PET-MAD alone, about three times as hard and from another seed. In rev-vdW-DF2 its top was over 0.1 eV lower (about 14% of a typical barrier) in 24, and that much higher in 11. Only 10 of the lower ones were converged saddles that lead to the products, and those were at most 0.5 eV lower.", "As a test of the program alone, VASP made r²SCAN+rVV10 single points on the same structures for 1099 steps of smaller fragments without spin. Its barriers differed from our DFT code's by a mean 0.004 eV (0.6% of their mean size), and by at most 0.03."], "outcome": "The top is a saddle that was converged on DFT's forces, with a negative curvature along its mode. DFT relaxations from its two sides gave the structures before and after it. Those could stop at 0.05 eV/Å, so either may be a shelf and no true minimum.", "top_above_the_reactants_eV": {"rev-vdW-DF2": 1.38, "r²SCAN+rVV10": 1.47, "optB88-vdW": 1.31, "RPBE": 1.24, "range": "0.23 eV, 17% of their mean size (0.16 eV without RPBE)"}, "reaction_energy_eV": {"rev-vdW-DF2": 0.11, "r²SCAN+rVV10": 0.11, "optB88-vdW": -0.02, "RPBE": -0.38, "range": "0.49 eV, 316% of their mean size (0.13 eV without RPBE)", "signs": "differ, but only by RPBE's"}, "rates": {"about": "By transition-state theory, at kT/h over the highest in free energy of the top and the two sides, with no tunnelling, diffusion or count of equivalent paths. Where two fragments meet, a constant is per site, and is to be multiplied by both coverages. The adsorbate's atoms vibrate harmonically on a rigid slab, with imaginary modes and those under 50 cm⁻¹ raised to that, which understates the entropy of what is loosely bound.", "°C": [200, 300, 400], "forward": {"rev-vdW-DF2_zero_point_change_to_the_top_eV": -0.12, "rev-vdW-DF2_prefactor_over_the_top_at_300_°C_per_s": "7.8e+13", "log10_rate_constant_per_s": {"rev-vdW-DF2": [0.4, 2.9, 4.6], "r²SCAN+rVV10": [-0.6, 2.1, 3.9], "optB88-vdW": [1.1, 3.5, 5.1], "RPBE": [1.8, 4.1, 5.6], "range": [2.4, 2.0, 1.7], "range_without_RPBE": [1.7, 1.4, 1.2]}}, "backward": {"rev-vdW-DF2_zero_point_change_to_the_top_eV": -0.06, "rev-vdW-DF2_prefactor_over_the_top_at_300_°C_per_s": "5.5e+11", "log10_rate_constant_per_s": {"rev-vdW-DF2": [-1.1, 1.1, 2.7], "r²SCAN+rVV10": [-2.1, 0.3, 2.0], "optB88-vdW": [-1.9, 0.5, 2.2], "RPBE": [-4.9, -2.0, 0.0], "range": [3.8, 3.1, 2.7], "range_without_RPBE": [1.0, 0.8, 0.7]}}}, "in_rev-vdW-DF2": {"apart": {"CH3C(C)NCCH2*": "C to 2 Al and 2 Cu; C to 1 Al and 1 Cu; N to 1 Al; C to 1 Al (×2)", "CH2CN*": "C to 1 Al; N to 1 Al", "CH3CC*": "C to 2 Al; C to 1 Al"}, "along_the_path": {"before": {"eV_against_the_top_on_the_structures_mesh": -1.35, "parting_C2–N7_Å": 1.45, "bonded": "C to 2 Al and 2 Cu; C to 1 Al and 1 Cu; N to 1 Al; C to 1 Al (×2)"}, "top": {"eV_against_the_top_on_the_structures_mesh": 0.0, "parting_C2–N7_Å": 3.02, "bonded": "C to 2 Al and 2 Cu; C to 1 Al and 1 Cu; N to 1 Al; C to 1 Al (×2)"}, "after": {"eV_against_the_top_on_the_structures_mesh": -0.45, "parting_C2–N7_Å": 3.63, "bonded": "C to 2 Al and 2 Cu; C to 1 Al (×3); N to 1 Al"}}, "at_the_top": {"bonds_to_the_slab_Å": {"C1–Cu(s)": [1.96, 2.37], "C1–Al(s)": [2.07, 2.14], "C2–Cu(s)": [2.11], "C2–Al(s)": [2.32], "N7–Al(s)": [1.85], "C8–Al(s)": [2.1], "C9–Al(s)": [2.1]}, "own_bonds_Å": {"C1–C2": 1.31, "C2–C3": 1.47, "N7–C8": 1.28, "C8–C9": 1.47}, "bader_charge_e": -3.08, "bader_charges_e": {"C1": -1.01, "C2": -0.38, "C3": 0.06, "N7": -1.49, "C8": 0.13, "C9": -0.55}, "work_function_eV": {"clean": 4.09, "with_it": 4.0}, "d_band_centre_of_the_bonded_atoms_when_clean_eV": -3.45, "largest_move_of_a_slab_atom_Å": 0.68, "wavenumbers_cm-1": "129i 93 115 152 155 181 211 226 230 333 341 375 454 464 560 709 882 898 932 964 1012 1043 1323 1376 1399 1412 1481 1639 2909 2927 2969 3009 3017", "structure_Å": "C1 0.00 0.00 1.02; C2 0.64 -0.94 1.66; C3 0.91 -1.54 2.98; H4 1.30 -2.56 2.90; H5 0.01 -1.53 3.61; H6 1.68 -0.91 3.47; N7 2.32 1.55 1.87; C8 3.58 1.51 1.68; C9 4.47 0.42 2.10; H10 4.08 -0.18 2.94; H11 5.52 0.71 2.24; Al(s) -0.69 -1.58 -0.14; Cu(s) 1.84 -1.03 -0.07; Cu(s) -1.39 0.92 0.00; Al(s) 1.21 1.65 0.39; Al(s) 4.26 2.76 0.15; Al(s) 4.42 -0.71 0.33"}}, "run_times": ["a search for a fragment's poses with the learned potential PET-MAD (126 atoms): 964 s on 16 vCPUs (Intel Xeon).", "a search for a step's saddles with the learned potential PET-MAD (126 atoms): 1,130 s on 16 vCPUs (AMD EPYC).", "rev-vdW-DF2 search for a saddle and its ends in our DFT code, with the learned potential PET-MAD choosing the steps, 2 runs (126 atoms): 1,012 to 1,417 s each on 16 vCPUs (AMD EPYC).", "rev-vdW-DF2 relaxation of a slab in our DFT code (115 atoms): 109 s on 16 vCPUs (Intel Xeon).", "rev-vdW-DF2 single point on a slab in our DFT code, with a search for lower electronic states, 3 runs (115 to 126 atoms): 36 to 951 s each on 16 vCPUs (AMD EPYC, Intel Xeon).", "r²SCAN+rVV10 single point on a slab in our DFT code, with a search for lower electronic states, 2 runs (115 to 126 atoms): 228 to 746 s each on 16 vCPUs (AMD EPYC, Intel Xeon).", "optB88-vdW single point on a slab in our DFT code, with a search for lower electronic states, 2 runs (115 to 126 atoms): 135 to 223 s each on 16 vCPUs (Intel Xeon).", "RPBE single point on a slab in our DFT code, with a search for lower electronic states, 2 runs (115 to 126 atoms): 75 to 85 s each on 16 vCPUs (AMD EPYC).", "searches for saddles and their ends with a learned potential, and not DFT (126 atoms): 41 s on one shared H100.", "rev-vdW-DF2 force constants of an adsorbate by finite differences in our DFT code, 2 runs (126 atoms): 787 to 950 s each on 16 vCPUs (AMD EPYC)."]}